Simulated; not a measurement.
{"formula": "Gd2Ag", "space_group": "I4/mmm", "property": "Bader charges", "method": {"name": "r²SCAN, with Bader's analysis of an all-electron density by linearised augmented plane waves (LAPW), on the structure that was relaxed by PAW", "program": "The DFT code, after a first analysis in the DFT code", "known_error": "LAPW is used since a first analysis by PAW showed a very flat density between the atoms. There a small change of the density can create, remove or multiply the electrons outside the atoms, and the DFT code warns that even a small error or strain can change an atom's charge by over 1 e. We give no figure for LAPW's own error, and these values are for one functional, one volume and one k-mesh, and for its default basis. A larger basis can still change or remove a faint maximum."}, "notes": ["A Bader charge is not an oxidation state: in a salt it's usually smaller, and in an alloy it also counts how the atoms share the space.", "Our own script averages the atoms' charges, and gives any maximum of the density on a bond between two like atoms of a non-metal or metalloid to those atoms.", "Electrons between the atoms, as in an electride, count as an atom's unless the density has a maximum there.", "The remaining notes are on the crystal's structure and ground state.", "r²SCAN can choose the wrong magnetic order in a metal."], "structure": {"cell": {"a": 3.657, "c": 12.252}, "sites": [["Gd", "4e", 0, 0, 0.3515], ["Ag", "2a", 0, 0, 0]], "relaxed_in": "r²SCAN", "starting_structure": "a calculated one from the Alexandria database"}, "values": {"mean_charges_e": {"Gd": 0.79, "Ag": -1.54}, "mean_basin_volumes_Å3": {"Gd": 25.4, "Ag": 30.8}, "electrons_outside_the_atoms_per_formula_unit": 0.04}, "ground_state": {"method": "r²SCAN", "program": "dft", "energy_above_hull_meV_per_atom": 0, "magnetic_order": "ferromagnetic"}, "notes_on_the_results": {"notes": ["The density has maxima away from the nuclei, whose 0.04 electrons per formula unit belong to no atom.", "Those maxima are faint: on the way to a nearby nucleus the density falls by at most 0.068%. The charges of a formula unit's atoms add up to the electrons outside the atoms, and so depend on them too.", "No other run in this record confirms LAPW's figures.", "The LAPW run was spin-polarised, and its cell of 3 atoms ended with an absolute magnetisation of 16.12 μB, for the first analysis's 16.12."]}, "run_times": {"this_property": ["r²SCAN single point with Bader charges (3 atoms, 2,700 k-points, spin-polarised): 71 s on 4 vCPUs (Intel Xeon).", "r²SCAN all-electron LAPW single point with Bader charges (3 atoms, 2,700 k-points, spin-polarised): 2.9 min on 4 vCPUs (Intel Xeon).", "Together these used 16 vCPU-minutes."]}}